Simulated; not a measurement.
{"formula": "MgHfPd2Sb2", "space_group": "I-42d", "property": "relaxed structure and formation energy", "method": {"name": "r²SCAN", "program": "dft", "known_error": "On compounds other than oxides and halides in our tests, it missed measured formation enthalpies by 0.06 eV per atom and volumes by 1.6% on average. Its competing phases and elements may have used one too. Put on one zero, their energies agreed within 0.13 meV per atom in nine of ten, but about one magnetic run in fifty ended in another state."}, "notes": ["A learned potential took the relaxation's first steps, and DFT finished it. No distortion of lower symmetry was looked for, except any that an order of spins or orbitals brings, so the crystal may be unstable against one.", "The values with spin–orbit coupling rest on a further run, with no atom moved. All the others leave it out.", "The hull is built from a list of measured and predicted phases of these elements, in the same method. Most of those were relaxed by a learned potential and then loosely by DFT, which in a few left the potential's cell as it was.", "In our tests the cohesive energies of 22 transition metals missed by 0.4 eV per atom on average, and a compound carries its elements' errors in proportion.", "Our list of phases has no other structure of this formula, so none was compared."], "caution": "Some of these results are doubtful; see the notes after them.", "values": {"formation_energy_eV_per_atom": -0.783, "energy_above_hull_meV_per_atom": 0, "cohesive_energy_eV_per_atom": 4.34, "band_gap_eV": 0.33, "gap_is_direct": false, "least_direct_gap_eV": 0.38, "density_g_per_cm3": 8.66, "volume_Å3_per_atom": 21.06, "magnetic_order": "none", "formation_energy_with_spin_orbit_eV_per_atom": -0.78, "band_gap_with_spin_orbit_eV": 0.34, "least_direct_gap_with_spin_orbit_eV": 0.38, "dimensions_of_bonding": 3, "is_polar": false, "nearest_neighbours_Å": {"Hf–Pd": 2.7, "Pd–Sb": 2.72, "Mg–Pd": 2.78}, "neighbours": {"Mg": "4 Pd at 2.78 Å and 6 Sb (2 at 3.14 and 4 at 3.15 Å)", "Hf": "4 Pd at 2.70 Å and 6 Sb (4 at 3.15 and 2 at 3.21 Å)", "Pd": "2 Hf at 2.70 Å, 4 Sb (2 at 2.72 and 2 at 2.75 Å) and 2 Mg at 2.78 Å", "Sb": "4 Pd (2 at 2.72 and 2 at 2.75 Å), 3 Mg (1 at 3.14 and 2 at 3.15 Å) and 3 Hf (2 at 3.15 and 1 at 3.21 Å)"}, "lowest_mixture_of_other_formulas": [{"formula": "Hf3Pd4Sb4", "space_group": "I-42m", "share_of_atoms": 0.611, "formation_energy_eV_per_atom": -0.753, "structure_is_from": "OQMD"}, {"formula": "MgPdSb", "space_group": "F-43m", "share_of_atoms": 0.222, "formation_energy_eV_per_atom": -0.668, "structure_is_from": "the Materials Project"}, {"formula": "Mg3Sb2", "space_group": "Ia-3", "share_of_atoms": 0.093, "formation_energy_eV_per_atom": -0.517, "structure_is_from": "the Materials Project"}, {"formula": "MgPd", "space_group": "Pm-3m", "share_of_atoms": 0.074, "formation_energy_eV_per_atom": -0.717, "structure_is_from": "the Materials Project"}], "energy_above_that_mixture_meV_per_atom": -73}, "structure": {"cell": {"a": 6.309, "c": 12.7}, "sites": [["Mg", "4a", 0, 0, 0], ["Hf", "4b", 0, 0, 0.5], ["Pd", "8d", 0.2601, 0.25, 0.125], ["Sb", "8c", 0, 0, 0.2469]], "relaxed_in": "r²SCAN", "before_relaxation": {"source": "a calculated one from the Open Quantum Materials Database", "space_group": "I-42d", "cell": {"a": 6.33, "c": 12.72}, "sites": [["Mg", "4a", 0, 0, 0], ["Hf", "4b", 0, 0, 0.5], ["Pd", "8d", 0.2578, 0.25, 0.125], ["Sb", "8c", 0, 0, 0.247]]}}, "notes_on_the_results": {"notes": ["With a gap as narrow as this crystal's, r²SCAN can put the wrong valley lowest, as it does in Ge.", "The formation energy is relative to hcp Mg, hcp Hf, fcc Pd (ferromagnetic in r²SCAN, unlike the real metal; the moments lower it by about 10 meV per atom) and rhombohedral Sb.", "The Mg₃Sb₂ in the mixture lies 21 meV per atom below its usual form, which is in space group P-3m1 (COD 1539534).", "The relaxed crystal is itself among the listed phases, one from OQMD.", "No moments survive from a start with parallel spins.", "The band gap is indirect, from Γ to a point near k = (0, 0, 0.76). The least direct gap lies at Γ. Here k is in the reciprocal axes of the conventional cell.", "Spin–orbit coupling changes the gap little, and narrows the direct gaps little on average, so the bands are taken not to be inverted by it.", "Without spin–orbit coupling, a narrow gap in r²SCAN of a compound of Sb, Te, Hg or Tl can be too wide as well as too narrow."]}, "run_times": {"relaxation_and_ground_state": ["The learned potential PET-MAD, first guess at the structure, which DFT may not use (12 atoms): 12 s on 4 vCPUs (Intel Xeon).", "r²SCAN single point, 6 runs (12 atoms): from 8 s (75 k-points, light settings) to 39 s (6×6×6 k-mesh) on 4 vCPUs, summing to 1.7 min.", "r²SCAN relaxation (12 atoms, 75 k-points, 5 steps): 46 s on 4 vCPUs (Intel Xeon).", "r²SCAN single point with band energies (12 atoms, 5×5×5 k-mesh, bands at 62 k-points): 14 s on 16 vCPUs (AMD EPYC).", "r²SCAN single point with band energies (12 atoms, 5×5×5 k-mesh, bands at 9 k-points): 14 s on 4 vCPUs (AMD EPYC).", "r²SCAN+SOC single point with band energies, 2 runs (12 atoms, 75 k-points): 23 s (bands at 11 k-points) and 29 s (with a search for the band edges over many further k-points) on 16 vCPUs (AMD EPYC).", "Together these used 29 vCPU-minutes."]}}